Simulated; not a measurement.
{"material": "amorphous Si₈₇K₁₃ oxide", "nominal_atomic_percent": {"K": 4.63, "O": 64.35, "Si": 31.02}, "how_its_cells_were_made": "The learned potential PET-MAD-S 1.6 cooled 6 melts of about 100 atoms (starting temperature 4000 to 4500 K) at 89 to 99 K/ps, with its pressure corrected to DFT's, to 45% of their starting temperature, and then to 300 K in a few ps. VASP, in r²SCAN+rVV10 without spin, then relaxed each glass's atoms and volume at 0 K. Springs kept the hot anions from pairing. So fast a quench leaves more disorder than a real glass has, and the composition may really crystallise or unmix.", "cell": "Number 4 of 6. One cell's values scatter about the glass's.", "atoms_in_the_cell": {"K": 4, "O": 64, "Si": 31}, "structure": {"method": "A learned potential's quench, last relaxed in r²SCAN+rVV10 by our DFT code.", "cubic_cell_side_angstrom": 11.519, "positions_angstrom": {"K": [[10.47, 1.45, 4.7], [9.2, 2.79, 8.06], [1.86, 2.37, 8.31], [8.46, 4.3, 4.25]], "O": [[10.08, 1.75, 11.4], [3.36, 9.79, 7.91], [1.58, 1.32, 3.95], [7.8, 0.25, 3.86], [4.34, 7.98, 4.51], [3.45, 4.65, 0.17], [8.14, 8.29, 6.69], [4.86, 10.2, 5.74], [7.4, 3.56, 0.67], [2.24, 4.08, 6.22], [6.01, 5.51, 11.25], [11.42, 8.31, 5.83], [4.09, 3.03, 4.66], [6.12, 5.46, 8.01], [4.13, 11.3, 0.88], [7.63, 10.9, 6.19], [10.94, 7.1, 10.37], [10.66, 10.76, 6.67], [0.31, 10.52, 4.34], [8.35, 2.01, 5.83], [8.09, 0.67, 9.9], [4.06, 0.7, 7.44], [0.14, 5.64, 5.7], [7.24, 3.93, 9.52], [2.71, 10.95, 10.32], [0.31, 2.13, 1.83], [4.99, 2.65, 0.96], [10.81, 9.18, 8.75], [9.61, 10.58, 11.27], [0.76, 3.73, 4.02], [6.3, 2.85, 3.15], [4.41, 1.0, 3.14], [8.77, 8.11, 0.06], [2.21, 7.24, 5.84], [2.6, 10.64, 3.01], [4.65, 3.88, 9.64], [4.65, 3.73, 7.15], [8.73, 5.54, 11.05], [6.18, 2.22, 8.19], [7.02, 10.05, 10.97], [1.15, 10.94, 8.31], [2.65, 3.2, 2.22], [11.37, 3.09, 6.51], [6.83, 8.92, 4.58], [4.44, 7.31, 7.11], [5.9, 1.25, 5.28], [6.32, 7.99, 8.69], [9.73, 0.55, 2.13], [5.11, 10.0, 3.02], [7.16, 1.04, 1.43], [4.18, 5.52, 5.2], [9.45, 3.13, 2.31], [9.4, 9.54, 4.75], [0.55, 6.95, 7.96], [10.49, 0.37, 9.14], [8.08, 10.08, 1.83], [8.26, 9.77, 8.77], [6.07, 11.09, 8.59], [2.45, 11.09, 5.7], [4.25, 6.48, 9.64], [8.77, 7.18, 9.02], [2.76, 1.92, 11.46], [1.63, 8.64, 9.65], [4.69, 1.08, 10.04]], "Si": [[5.8, 3.84, 8.45], [10.86, 9.74, 5.39], [7.86, 8.28, 8.28], [3.79, 7.01, 5.67], [3.45, 3.14, 0.82], [7.3, 10.8, 9.56], [1.34, 2.63, 2.98], [9.3, 6.97, 10.54], [5.27, 9.29, 4.46], [4.07, 11.1, 2.47], [0.7, 4.08, 5.64], [8.37, 9.65, 0.3], [3.59, 0.55, 11.08], [5.27, 6.79, 8.37], [0.23, 7.92, 9.21], [4.55, 5.18, 10.6], [9.6, 0.5, 10.51], [1.76, 11.27, 4.24], [0.7, 7.01, 6.33], [5.26, 0.97, 8.53], [5.2, 2.05, 4.07], [6.51, 2.54, 1.53], [7.37, 4.62, 10.96], [10.22, 2.02, 1.54], [7.47, 0.81, 5.37], [3.7, 10.81, 6.68], [11.08, 10.68, 8.23], [2.26, 10.03, 9.09], [8.18, 0.11, 2.32], [7.99, 9.45, 5.56], [3.82, 4.08, 5.85]]}}, "density": {"method": "The volume that VASP's r²SCAN+rVV10 gave after the learned potential's quench.", "known_error": "It was 4% from the measured density (root mean square) in 45 oxide glasses and dense films.", "g_per_cm3": 2.23}, "thermal_conductivity": {"method": "Calculated by the harmonic theory of Allen and Feldman, in r²SCAN+rVV10 without spin, by our plane-wave PAW DFT code. That relaxed the cell's atoms again at its volume, to 0.003 eV/Å, and found its force constants by perturbation theory, at 500 eV and Γ. They were interpolated to 4×4×4 wavevectors, with the long-ranged forces of the Born charges. A mode's diffusivity sums its couplings to the others by the heat flux, and we gave that sum's delta function a Gaussian's standard deviation of 1.5 meV, which is four spacings of the lower half of the modes. The modes have Bose–Einstein statistics, and the structure is frozen at every temperature. Anharmonicity, the long free paths of sound waves, any electrons' heat and a film's interfaces are left out.", "known_error": "It usually reads low, and it failed its check on films. For about 55 bulk oxide glasses at room temperature, it gave a median 0.8 of the measured value, and 0.65 to 1.1 for eight in ten. About a quarter of those were measured as diffusivities, which we multiplied by our own heat capacities. For 19 oxide and nitride films the median was 0.8 too, but that range was 0.5 to 1.6, and it predicted the changes between one laboratory's films no better than assuming none. In–Zn and In–Ga–Zn oxides read 0.45 to 0.75, and no oxide of Hf or Zr could be checked. Other temperatures are nearly unchecked, and the cold values can be much lower still, as Si₃N₄'s was at 100 K.", "at_300_k_w_per_m_k": 0.753, "along_x_y_and_z_at_300_k_w_per_m_k": [0.759, 0.729, 0.77], "by_temperature_w_per_m_k": {"100 K": 0.358, "150 K": 0.507, "200 K": 0.614, "250 K": 0.693, "300 K": 0.753, "400 K": 0.837, "500 K": 0.89, "600 K": 0.926}}, "dielectric_response": {"method": "Perturbation theory in r²SCAN+rVV10 by our DFT code, on a shifted 2×2×2 mesh, with the ions' part from the harmonic modes at Γ. One soft mode can dominate that part in a cell.", "known_error": "These weren't themselves checked against measurements. In 356 oxide cells both constants were a median 2% above those of a method in VASP, whose static constant erred by about 25% against measured oxides. That one was 1.6 to 1.8 times too high for five of nine films with much La or Zr, and only 0.4 to 0.6 of the four highest measured constants, those of Nb₂O₅, SrTa₂O₆, LaLuO₃ and a bismuth borate.", "electronic_dielectric_constant": 2.13, "static_dielectric_constant": 4.43, "mean_born_charges_e": {"K": 1.15, "O": -1.59, "Si": 3.13}}, "run_times": ["r²SCAN+rVV10 relaxation, perturbation theory with a field and Allen–Feldman sums in our DFT code (99 atoms): 618 s on 16 vCPUs (AMD EPYC)."]}